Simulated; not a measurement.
{"formula": "C14H9Cu2N5S2", "space_group": "P2_1", "property": "band gap under pressure", "method": {"name": "r²SCAN+rVV10, from cells of slightly less and more volume with the shape and atoms relaxed, at 0 K", "program": "dft", "known_error": "In our tests of r²SCAN on nine mostly stiff crystals without moments, the gap's dE/d ln V was on average 1.0 eV from the measured one and its dE/dP 7 meV per GPa, though a soft crystal's error per GPa can be many times that."}, "notes": ["Its molecules, chains or layers are only weakly bound to one another, so the modulus, and any slope per GPa, is rough.", "The remaining notes are on the crystal's structure and ground state.", "r²SCAN+rVV10 puts Cu's and Ag's filled d levels too high, so such a compound's gap is typically 0.6 to 1.1 eV too narrow, and can close."], "caution": "Some of these results are doubtful; see the notes after them.", "structure": {"cell": {"a": 5.855, "b": 13.924, "c": 8.477, "beta": 94.64}, "sites": [["Cu", "2a", 0.0164, 0, 0.1201], ["Cu", "2a", 0.3069, 0.737, 0.9309], ["C", "2a", 0.0067, 0.7792, 0.6485], ["C", "2a", 0.0274, 0.2736, 0.5174], ["C", "2a", 0.1252, 0.0248, 0.457], ["C", "2a", 0.1512, 0.3286, 0.2669], ["C", "2a", 0.2083, 0.1794, 0.9544], ["C", "2a", 0.2127, 0.3156, 0.604], ["C", "2a", 0.2475, 0.0511, 0.5968], ["C", "2a", 0.2827, 0.692, 0.5691], ["C", "2a", 0.336, 0.3713, 0.3523], ["C", "2a", 0.3663, 0.3653, 0.5181], ["C", "2a", 0.388, 0.0985, 0.3085], ["C", "2a", 0.4434, 0.1063, 0.5908], ["C", "2a", 0.4769, 0.4347, 0.9476], ["C", "2a", 0.4836, 0.6318, 0.5567], ["N", "2a", 0.15, 0.7188, 0.437], ["N", "2a", 0.1942, 0.0476, 0.314], ["N", "2a", 0.2026, 0.7284, 0.6997], ["N", "2a", 0.2883, 0.4569, 0.9069], ["N", "2a", 0.4, 0.2047, 0.9716], ["H", "2a", -0.0328, 0.9843, 0.4571], ["H", "2a", 0.1352, 0.3323, 0.1391], ["H", "2a", 0.1632, 0.6954, 0.3244], ["H", "2a", 0.1873, 0.0295, 0.709], ["H", "2a", 0.2364, 0.3103, 0.7314], ["H", "2a", 0.4625, 0.4086, 0.2887], ["H", "2a", 0.4429, 0.1135, 0.1926], ["H", "2a", 0.5137, 0.3993, 0.5807], ["H", "2a", 0.4661, 0.6296, 0.2993], ["S", "2a", 0.056, 0.6393, 0.0611], ["S", "2a", 0.2603, 0.903, 0.9908]], "relaxed_in": "r²SCAN+rVV10", "starting_structure": "a measured one from the Crystallography Open Database"}, "values": {"gap_slope_with_pressure_meV_per_GPa": -2.7, "gap_slope_with_log_volume_eV": 0.05, "least_direct_gap_slope_with_log_volume_eV": null, "hydrostatic_bulk_modulus_GPa": 20.2}, "ground_state": {"method": "r²SCAN+rVV10", "program": "dft", "energy_above_hull_meV_per_atom": 214, "band_gap_eV": 1.3, "magnetic_order": "none"}, "notes_on_the_results": {"notes": ["With 2% less and more volume (steps of 0.02 in ln V), and the shape and atoms relaxed, the pressure changes by +0.42 and −0.38 GPa, which is a bulk modulus of 20.2 GPa. Each 1% of volume changes a by 0.05%, b by 0.55% and c by 0.46%, and the angles too.", "The r²SCAN+rVV10 gap changes by 0 meV when squeezed and by +2 meV when stretched, so dE/d ln V is 0.05 eV and dE/dP is −2.7 meV per GPa. The two sides differ, so that slope is rough.", "The least direct gap changes by +37 meV when squeezed and by −27 meV when stretched. Those make no single slope. The squeezed side alone gives a dE/d ln V of −1.85 eV and the stretched side −1.35, and neither counts as a result.", "A slope of under 1 eV in the volume is within the method's error, so even its sign is unsure.", "The remaining notes are on the crystal's structure and ground state.", "Its volume ends 5% smaller than in the measured structure from which it began. The calculation leaves out thermal and zero-point expansion."]}, "run_times": {"this_property": ["r²SCAN+rVV10 relaxation in a fixed cell, 9 runs (64 atoms, 60 k-points): from 79 s (4 steps) to 8.5 min (9 steps) on 16 vCPUs (Intel Xeon), summing to 34 min.", "r²SCAN+rVV10 single point with band energies, 3 runs (64 atoms, bands at 34 k-points): from 32 s (12 k-points) to 46 s (18 k-points) on 16 vCPUs (Intel Xeon), summing to 2.1 min.", "Together these used 9.5 vCPU-hours."]}}